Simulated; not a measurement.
{"formula": "AgCd2AlS4", "space_group": "I-42m", "property": "orbital make-up of the electronic states", "method": {"name": "r²SCAN, with Löwdin's projections of the states", "program": "our DFT code", "known_error": "In our tests on 61 crystals, our DFT code and VASP agreed within 0.05 eV on a centre and 1 point on a share nine times in ten, but another choice of orbitals often changes a share by 10 to 60% of itself, and typically moves a centre by 0.1 eV, or by 0.3 for an early metal's d and 0.7 for a metal's p."}, "notes": ["Our DFT code projects the states on free atoms' orbitals, made orthogonal by Löwdin's method, and our own script averages over energy, so counts and shares are approximate.", "A shell's centre is the mean energy of the middle 80% of its filled states, over all its element's atoms, and its marks are the means around their 10% and 90% points. Its count includes its share of the bonds, so a formally empty shell has one too.", "In our tests against measurement (in arXiv:1505.05245 and arXiv:2007.11150), r²SCAN put the d states of Zn and Cd 1.6 to 3.2 eV too high.", "Energies are from the valence-band top, and states are counted down to −12 eV, or −17 for Cd 4d, Al 3p and S 3p. A shell may have gaps between its marks, so its centre is a mean and needn't be a level. Weight in a distant band can pull a mark far out, and the centre too.", "The shares of the highest filled and the lowest empty state are means over any states that are degenerate with them. Those within 0.3 eV can differ, since a flatter band nearby can outweigh that state.", "The remaining notes are on the crystal's structure and ground state.", "r²SCAN puts Cu's and Ag's filled d levels too high, so such a compound's gap is typically 0.6 to 1.1 eV too narrow, and can close."], "caution": "Some of these results are doubtful; see the notes after them.", "values": {"filled_shells": {"Ag 4d": {"electrons_per_atom": 9.9, "centre_eV": -2.51, "lower_mark_eV": -3.7, "upper_mark_eV": -0.7}, "Cd 4d": {"electrons_per_atom": 10.0, "centre_eV": -7.88, "lower_mark_eV": -8.1, "upper_mark_eV": -7.4}, "Al 3p": {"electrons_per_atom": 1.6, "centre_eV": null, "lower_mark_eV": null, "upper_mark_eV": -1.9}, "S 3p": {"electrons_per_atom": 5.0, "centre_eV": -2.54, "lower_mark_eV": -5.0, "upper_mark_eV": -0.6}}, "shares_within_0.3_eV_of_the_valence_band_top_percent": {"S 3p": 67, "Ag 4d": 27, "Cd 4d": 1, "Al 3p": 1, "the rest": 4}, "shares_within_0.3_eV_of_the_conduction_band_bottom_percent": {"S 3p": 8, "the rest": 92}, "shares_of_the_highest_filled_state_percent": {"S 3p": 69, "Ag 4d": 27, "Cd 4d": 1, "the rest": 3}, "shares_of_the_lowest_empty_state_percent": {"S 3p": 2, "the rest": 98}}, "structure": {"cell": {"a": 5.821, "c": 10.988}, "sites": [["Ag", "2a", 0, 0, 0], ["Cd", "4d", 0, 0.5, 0.25], ["Al", "2b", 0, 0, 0.5], ["S", "8i", 0.227, 0.227, 0.3843]], "relaxed_in": "r²SCAN", "starting_structure": "a calculated one, made by putting other elements into a structure from the Materials Project or the Crystallography Open Database and relaxing it with the learned potential PET-OMat"}, "ground_state": {"method": "r²SCAN", "program": "our DFT code", "energy_above_hull_meV_per_atom": 0, "magnetic_order": "none"}, "notes_on_the_results": {"notes": ["Part of Al 3p lies far down, among the s bands, which pull its lower mark down to −12.6 eV, and can pull its centre too, which comes out at −6.85 eV, so neither is given as a value.", "The rest of the states lies in shells that aren't named, such as most elements' outer s, or in no orbital, as between the atoms. At the conduction-band bottom it is so large that the named shells are a poor description. Most metals' empty p shells aren't projected on, so their neighbours' counts and shares take in part of that weight."]}, "run_times": {"this_property": ["Our DFT code, r²SCAN single point with density of states (8 atoms, 5×5×5 k-mesh, 11×11×11 k-mesh for the density of states): 19 s on 16 vCPUs (AMD EPYC)."]}}